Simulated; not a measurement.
{"formula": "YPaS3", "space_group": "Pnma", "property": "electric field gradients and quadrupole couplings", "method": {"name": "r²SCAN", "program": "dft", "known_error": "In our tests on 74 crystals, none a known magnet or with a U, 83 quadrupole couplings lay typically 10% from the measured ones, but small ones can be far off, and in four salts with nearly degenerate d orbitals Fe's Mössbauer splittings were mostly 1.6 to 3 times too large."}, "notes": ["The gradients are for atoms at rest. Vzz is the tensor's principal value of largest size. A coupling is the size of eQVzz/h, for the isotope's tabulated quadrupole moment Q (Stone, IAEA, INDC(NDS)-0833, 2021). A site's number counts its element's sites in the structure's order.", "Spin–orbit coupling is left out, which can move the gradients at and beside Pa. In our tests it moved some heavy elements' by next to nothing, and Bi's in Bi₂Se₃ by over half.", "The gradients are those of the magnetic state, whose order, uneven filling of the orbitals or slight distortion can give a site a gradient or an asymmetry that the structure's symmetry forbids. Where it makes a site's atoms differ, the largest is given. An NQR line leaves out the hyperfine field of that order, which would split it.", "The remaining notes are on the crystal's structure and ground state.", "Few compounds of Pa have been made, so a missing competing phase is likelier than usual.", "A partly filled 5f shell has several states in r²SCAN, and a calculation can end in one that is up to 0.1 eV per atom above the lowest, with another gap and another ranking of the magnetic orders.", "r²SCAN puts the filled 5f levels of protactinium too high and the empty ones too low, which can close a gap.", "r²SCAN can give a metal moments that are too large, or that the real one lacks, and can choose the wrong order."], "caution": "Some of these results are doubtful; see the notes after them.", "structure": {"cell": {"a": 7.406, "b": 3.891, "c": 15.083}, "sites": [["Y", "4c", 0.2393, 0.25, 0.0446], ["Pa", "4c", 0.377, 0.25, 0.7936], ["S", "4c", 0.1236, 0.25, 0.4317], ["S", "4c", 0.3439, 0.25, 0.2217], ["S", "4c", 0.4907, 0.25, 0.6074]], "relaxed_in": "r²SCAN", "starting_structure": "a calculated one from the Alexandria database"}, "values": {"sites": {"Y": {"Vzz_1e21_V_per_m2": -3.36, "asymmetry": 0.77}, "Pa": {"Vzz_1e21_V_per_m2": null}, "S1": {"Vzz_1e21_V_per_m2": -2.43, "asymmetry": 0.59, "Vzz_axis": "towards a neighbouring Y", "isotope": "33S", "quadrupole_coupling_size_MHz": 4.09, "highest_NQR_line_MHz": 2.16}, "S2": {"Vzz_1e21_V_per_m2": 2.55, "asymmetry": 0.94, "Vzz_axis": "along b", "isotope": "33S", "quadrupole_coupling_size_MHz": 4.29, "highest_NQR_line_MHz": 2.44}, "S3": {"Vzz_1e21_V_per_m2": -3.54, "asymmetry": 0.36, "Vzz_axis": "along b", "isotope": "33S", "quadrupole_coupling_size_MHz": 5.95, "highest_NQR_line_MHz": 3.04}}}, "ground_state": {"method": "r²SCAN", "program": "dft", "energy_above_hull_meV_per_atom": 21, "magnetic_order": "antiferromagnetic"}, "notes_on_the_results": {"notes": ["In 10²¹ V/m², Vzz comes out as −17.2 (asymmetry 0.12) at Pa. That isn't given as a value, since the f shell may be partly filled, and this calculation can't be relied on for which of its orbitals are filled.", "By Löwdin's projections, S1's p orbital along the axis of Vzz holds 1.60 electrons, and the two across it 1.53 each on average; S2's p orbital along the axis of Vzz holds 1.45 electrons, and the two across it 1.51 each on average; S3's p orbital along the axis of Vzz holds 1.63 electrons, and the two across it 1.55 each on average. These counts move charge from anions to cations, so they compare only between sites with like neighbours, and to about 0.03 electron. In our tests an imbalance of under 0.2 electron followed the gradient poorly.", "At Y, a coarser mesh of k-points may change the gradient by up to a quarter, or by 0.04 × 10²¹ V/m² where it is small.", "Where the asymmetry is near 1, Vzz's sign and axis say little.", "The remaining notes are on the crystal's structure and ground state.", "The ground state's moments on protactinium are the spins alone, without the orbital moments that spin–orbit coupling brings. The real moments on protactinium, and their order, may be quite different, or they may vanish."]}, "run_times": {"this_property": ["r²SCAN single point with electric field gradients, 2 runs (20 atoms, spin-polarised): 7.5 min (240 k-points) and 8.1 min (432 k-points) on 16 vCPUs (Intel Xeon).", "r²SCAN single point (20 atoms, 240 k-points, spin-polarised): 3.4 min on 16 vCPUs (AMD EPYC).", "Together these used 5.1 vCPU-hours."]}}